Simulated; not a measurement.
{"formula": "Y4SnS2", "space_group": "Cmcm", "property": "plasma frequency and Fermi velocity", "method": {"name": "r²SCAN+rVV10", "program": "The DFT code and BoltzTraP2 26.3.1", "known_error": "In our tests on 28 metals, its plasma frequencies missed the measured ones by 13% in the median and were mostly too high, most of all in the magnets Fe and FeSn, at 1.7 and 2.6 times the measured."}, "notes": ["BoltzTraP2 interpolated the bands from 303 irreducible k-points. The sums over the Fermi surface are at 300 K, without spin–orbit coupling. The plasma frequency is Drude's, unscreened. All electrons are taken to have one mean free path λ, which isn't calculated. Correlations that make electrons heavier are left out."], "structure": {"cell": {"a": 4.082, "b": 12.821, "c": 13.264}, "sites": [["Y", "4a", 0, 0, 0], ["Y", "4c", 0, 0.4355, 0.25], ["Y", "8f", 0, 0.2663, 0.6177], ["Sn", "4c", 0, 0.1101, 0.25], ["S", "8f", 0, 0.3668, 0.0586]], "relaxed_in": "r²SCAN+rVV10", "starting_structure": "a calculated one from the Alexandria database"}, "values": {"plasma_frequency_eV": 2.31, "rms_fermi_velocity_1e5_m_per_s": 2.59, "resistivity_times_mean_free_path_1e-16_ohm_m2": 26.0, "lowest_plasma_frequency_eV": 1.81, "highest_plasma_frequency_eV": 2.61, "resistivity_times_mean_free_path_along_best_axis_1e-16_ohm_m2": 21.4, "resistivity_times_mean_free_path_along_worst_axis_1e-16_ohm_m2": 38.1}, "ground_state": {"method": "r²SCAN+rVV10", "program": "dft", "energy_above_hull_meV_per_atom": 27, "magnetic_order": "none"}, "notes_on_the_results": {"notes": ["The plasma frequency is 2.61 eV along b, 2.44 along a and 1.81 along c, with a root mean square of 2.31. On their own k-mesh, these sums have 0.76 states per eV and atom at the Fermi level.", "The resistivity times λ is 21.4 × 10⁻¹⁶ Ω m² along b, 23.7 along a and 38.1 along c, with a harmonic mean of 26.0."]}, "run_times": {"this_property": ["r²SCAN+rVV10 single point with band energies, 5 runs (14 atoms, 180 k-points): from 12 s (bands at 54 k-points) to 28 s (bands at 320 k-points) on 16 vCPUs (AMD EPYC), summing to 1.7 min.", "BoltzTraP2, band interpolation and Boltzmann transport, 3 runs (14 atoms, 8 bands): from 2 s (54 irreducible k-points) to 3 s (303 irreducible k-points) on 4 vCPUs (AMD EPYC), summing to 8 s.", "Together these used 28 vCPU-minutes."]}}